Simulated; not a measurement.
{"formula": "CrAsSe", "space_group": "Pca2_1", "property": "magnetic ground state among collinear orders", "method": {"name": "r²SCAN", "program": "dft", "known_error": "On insulators without a U in our tests, it told rightly whether a magnet has a net moment or is an antiferromagnet in 124 of 135, missed measured ordered moments by 0.4 μB on average, and gave an order to 9 of 22 that really have none. Its competing phases and elements may have used any of our builds. Put on one zero, their energies agreed within 0.13 meV per atom in nine of ten, but about one magnetic run in fifty ended in another state."}, "notes": ["The moments are spins alone, and a site's is that within a sphere whose radius is about 0.4 of its atom's shortest bond."], "caution": "Some of these results are doubtful; see the notes after them.", "values": {"magnetic_order": "ferromagnetic", "kind_of_order_is_decided_in_this_method": true, "net_moment_μB_per_formula_unit": 3.0, "magnetisation_T": 0.61, "site_moments_μB": {"Cr": 2.94, "As": -0.13, "Se": -0.07}, "list_of_orders": [{"order": "parallel spins", "energy_meV_per_magnetic_atom": 0}, {"order": "spins opposed in none of the Cr–Cr pairs at 4.31 Å and 2/3 at 4.35 Å", "energy_meV_per_magnetic_atom": 34}, {"order": "spins opposed in 1/3 of the Cr–Cr pairs at 4.31 Å and 1/3 at 4.35 Å", "energy_meV_per_magnetic_atom": 50}, {"order": "spins opposed in 1/3 of the Cr–Cr pairs at 4.31 Å and 2/3 at 4.35 Å", "energy_meV_per_magnetic_atom": 65}]}, "structure": {"cell": {"a": 6.119, "b": 6.139, "c": 6.113}, "sites": [["Cr", "4a", 0.0022, 0.2479, 0], ["As", "4a", 0.1172, 0.1312, 0.3822], ["Se", "4a", 0.1118, 0.6385, 0.1107]], "relaxed_in": "r²SCAN", "starting_structure": "a calculated one from the Alexandria database"}, "ground_state": {"method": "r²SCAN", "program": "dft", "energy_above_hull_meV_per_atom": 31}, "notes_on_the_results": {"notes": ["By their coarse meshes of k-points, the list's energies can be several meV off.", "This is the lowest state found from 16 collinear starts. The list's distances and energies, per Cr, are from rougher runs with fewer k-points, on the structure relaxed from parallel spins. With the two compared states relaxed and with the full k-points, the best other state of short period (spins opposed in half of the pairs at 4.31 Å and half at 4.35 Å) lies 74 meV per Cr higher. An order that turns over less often, as with two layers up and two down, or unevenly, as with one spin in four, lies closer to parallel spins, at +33 meV per Cr with the full k-points, but isn't counted as the best other state. At least one more order whose period is longer than the shortest in its direction lies closer too, and isn't counted either. The list leaves out further states, from +67 up.", "Without a U, the gap in r²SCAN of a compound with moments on an open d shell can be several times too narrow."]}}